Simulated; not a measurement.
{"formula": "Cu3NbTe3S", "space_group": "R3m", "property": "spin–orbit splittings at the band edges", "method": {"name": "r²SCAN with spin–orbit coupling", "program": "dft", "known_error": "In our tests on 11 semiconductors with no atom heavier than tellurium, r²SCAN's split-off energies were typically 5% under the measured ones (in Carrier and Wei, arXiv:cond-mat/0403409), while its gaps are usually too narrow, and its spin splittings have had only one test against measurement (Sakano et al., arXiv:1205.3005)."}, "notes": ["The bands, and so the gap, were made self-consistent with spin–orbit coupling, with no atom moved.", "Coordinates of k are in the reciprocal axes of the conventional cell.", "The remaining notes are on the crystal's structure and ground state.", "r²SCAN+rVV10 puts Cu's and Ag's filled d levels too high, so such a compound's gap is typically 0.6 to 1.1 eV too narrow, and can close."], "caution": "Some of these results are doubtful; see the notes after them.", "structure": {"cell": {"a": 8.12, "c": 10.241}, "sites": [["Cu", "9b", 0.1605, 0.8395, 0], ["Nb", "3a", 0, 0, 0.1706], ["Te", "9b", 0.1777, 0.8223, 0.2547], ["S", "3a", 0, 0, 0.9445]], "relaxed_in": "r²SCAN+rVV10", "starting_structure": "a calculated one, made by putting other elements into a structure from the Materials Project or the Crystallography Open Database and relaxing it with the learned potential PET-OMat"}, "values": {"r²SCAN_gap_without_the_coupling_eV": 1.02, "r²SCAN_gap_with_the_coupling_eV": 0.97, "valence_top_at": "near k = (0, 0.02, 1.5)", "conduction_bottom_at": "zone-boundary point k = (0.5, 0, 0.5)", "valence_spin_splitting_meV": 11, "valence_spin_splitting_coefficient_α_eV_Å": 0.33, "conduction_spin_splitting_meV": 0, "conduction_spin_splitting_coefficient_α_eV_Å": 0.1}, "ground_state": {"method": "r²SCAN+rVV10", "program": "dft", "energy_above_hull_meV_per_atom": 22, "magnetic_order": "none"}, "notes_on_the_results": {"notes": ["Without the coupling, the valence edge at the zone-boundary point k = (0, 0, 1.5) has three levels within 237 meV. With it, the second pair of levels there lies 272 meV lower than the first, and the third 348 meV lower. The closest fit to one threefold level has a split-off energy of 208 meV, with the reverse of the coupling's sign in p orbitals. That doesn't count as a value, since unrelated levels can fit an energy so far under their spread by chance.", "Without the coupling, the conduction edge isn't a threefold level that lies clear of the other bands, so it gets no split-off energy.", "Spins at the valence edge: the band's two branches lie 11 meV apart. The edge lies 0.017 Å⁻¹ from the zone-boundary point k = (0, 0, 1.5), where time reversal makes them meet, and 2.0 meV higher than the band there. Near that point they part by 2αk, with a linear coefficient α of 0.33 eV Å across [0 0 1] and next to nothing along it. The spins circle round the point at right angles to k, in Rashba's pattern. Their component along any one axis makes up at most 50% of their squared length, with each direction of k weighted by its splitting squared. Rashba's pattern makes up 100% of the spins' squared length, with the same weights.", "Spins at the conduction edge: the band's two branches lie within 1 meV of each other. Near the zone-boundary point k = (0.5, 0, 0.5) they part by 2αk, with a linear coefficient α of 0.10 eV Å along [0 1 0], 0.08 roughly along [2 1 0], and next to nothing at right angles to both. The spins mix Rashba's pattern with Dresselhaus's. Their component along any one axis makes up at most 59% of their squared length, with each direction of k weighted by its splitting squared. The points that are equivalent to it, or nearly, have other axes, and over them all the share is 42%. Rashba's pattern makes up 28% of the spins' squared length, with the same weights."]}, "run_times": {"this_property": ["r²SCAN single point, 2 runs (8 atoms): 12 s (54 k-points) and 13 s (256 k-points) on 4 vCPUs (AMD EPYC).", "r²SCAN single point with band energies, 2 runs (8 atoms, 54 k-points): 17 s (bands at 20 k-points) and 22 s (bands at 50 k-points) on 4 vCPUs (AMD EPYC).", "r²SCAN+SOC single point with band energies (8 atoms, 54 k-points, with a search for the band edges over many further k-points): 24 s on 16 vCPUs (AMD EPYC).", "Together these used 11 vCPU-minutes."]}}